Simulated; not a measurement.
{"property": "binding energies and charge levels of a defect pair", "host": "wurtzite GaN", "formula": "GaN", "space_group": "P6_3mc", "defect": "C on a site of Ga next to Sc on a site of Ga", "symbol": "C_Ga–Sc_Ga", "method": "The defects' values and the gaps are calculated by DFT, and not measured. The main ones are the hybrid HSE06's, with r²SCAN's beside them where those were obtained. The program is the DFT code, a plane-wave PAW code, at 420 eV, with one mean-value k-point in each supercell. In every functional the cell is held at r²SCAN's lattice, and the host's sites and the distances between them are r²SCAN's. At each charge r²SCAN relaxed many starts in the small cell (sites, bonds made or broken, spins and random moves), and the best of those in the main cell. HSE06 then relaxed the best few at the charges that might be stable, with further starts where a carrier might settle on one atom. Charged cells have Kumagai and Oba's correction (Phys. Rev. B 89, 195205), by our own code, with the static permittivity. Band edges are the perfect crystal's in the same functional, a hybrid's from a coarse mesh plus r²SCAN's change to a fine one, and they aren't shifted to the measured gap. As a check of the size, r²SCAN's lowest structures were relaxed again in the large cell. There is no spin–orbit coupling, dispersion term or vibrational energy. Each run's spin is collinear and fixed. Open shells with no net spin were tried only on dangling bonds in a covalent crystal, or where some moments had turned over by themselves. Holes on separate anions were mostly tried only with parallel spins, so their net spin is undecided.", "known_error": "Against 60 measured levels of pairs, most of them in Si and none a deep one in an oxide, this method's HSE06 missed by 0.09 eV on average and by at most 0.42, so close levels or spins may be in the wrong order, and 14 of the 60 came out metastable or at or beyond a band's edge. Against 18 measured binding energies HSE06 missed by 0.21 eV on average and by at most 0.74, nearly always binding too strongly. Other functionals' values weren't checked against measurements. Levels in wide-gap oxides and nitrides are probably less sure, since they move with the share of exact exchange. The large cell moved about 95% of r²SCAN's levels and bindings by 0.09 eV or less, though it tends to move a layered host's further. Searching 61 defects again, with three times the random moves, found a lower state in HSE06 for 5 of them, by 0.2 to 0.5 eV, and at 7 of 183 stable charges.", "definitions": "The two parts are nearest neighbours of their kinds of site, and an interstitial lies beside its partner or on an atom beside it. A binding energy is the separate parts' energy less the pair's, so it's positive where they attract. At a fixed charge the parts share it in the cheapest way that their counted states allow, which may leave a hole (h⁺) or an electron (e⁻) to the crystal. At a given Fermi level each has its own stable charge, and electrons come and go at that level. A neutral defect is the lowest of its neutral state and its charged ones with their carriers given to the crystal, at the band's edge or self-trapped. Each charge has the lowest sites, shape and spin that were found for it, so a level may join states on unlike sites. Levels are thermodynamic. Stable charges, structures and unlabelled values are HSE06's. A level at or just beyond an edge is of a localised state, and may lie inside the real gap, above all where HSE06's is too narrow. Another functional's values are for the same charges, from its own valence band, and may lie outside its own gap. They're left out where no such state was obtained in it, or its lowest isn't counted. A state isn't counted if a carrier has over 30% of its weight spread on the far half of the atoms, so shallow, hydrogen-like levels are missing, and such a donor or acceptor shows as charged across the gap. Nor is one in which the host breaks down at an extreme charge, by joining its anions with more holes than the parts bring or by further atoms leaving their sites, though most that have a milder charge's shape do count, as do most pairs with v_O at +2. Such states weren't searched in full. A state's energy is its cell's less the perfect cell's, with its electrons exchanged at the valence band's top and no reservoir for its atoms. Its nearest atoms are in Å from its middle. An atom's moment is the spin in its share of the cell, which can be a neighbour's dangling bond's. A small v is a vacancy.", "notes_with_values_in_HSE06_unless_they_name_another_method": [], "band_gap_eV": {"HSE06": 3.2, "r2SCAN": 2.35}, "binding_energies": {"at_fixed_charge": [{"reaction": "C_Ga(+2) + Sc_Ga(0) → C_Ga–Sc_Ga(+2)", "binding_eV": {"HSE06": 0.64, "r2SCAN": 0.65, "r2SCAN_in_the_large_cell": 0.64}}, {"reaction": "C_Ga(+1) + Sc_Ga(0) → C_Ga–Sc_Ga(+1)", "binding_eV": {"HSE06": 0.38, "r2SCAN": 0.46, "r2SCAN_in_the_large_cell": 0.43}}, {"reaction": "C_Ga(+1) + Sc_Ga(0) + e⁻ → C_Ga–Sc_Ga(0)", "binding_eV": {"HSE06": 0.45}}], "by_fermi_level_in_HSE06": [{"fermi_level": "the valence band's top", "reaction": "C_Ga(+2) + Sc_Ga(0) → C_Ga–Sc_Ga(+2)", "binding_eV": {"HSE06": 0.64}}, {"fermi_level": "mid-gap", "reaction": "C_Ga(+1) + Sc_Ga(0) → C_Ga–Sc_Ga(+1)", "binding_eV": {"HSE06": 0.38}}, {"fermi_level": "the conduction band's bottom", "reaction": "C_Ga(+1) + Sc_Ga(0) + e⁻ → C_Ga–Sc_Ga(0)", "binding_eV": {"HSE06": 0.45}}], "between_neutral_defects_in_HSE06": {"binding_eV": {"HSE06": 0.45}, "with_their_carriers_in_the_crystal": ["C_Ga(+1)"]}, "further_apart_in_r2SCAN": {"charge": 1, "about": "Some pairings beyond nearest neighbours, on the nearest pair's kinds of site, each relaxed once at its spin, with no search. A negative energy means that it's bound more strongly.", "pairings": [{"sites_apart_Å": 4.5, "energy_above_the_nearest_pair_eV": {"r2SCAN": 0.45}}, {"sites_apart_Å": 4.5, "energy_above_the_nearest_pair_eV": {"r2SCAN": 0.46}}]}}, "stable_charges_in_HSE06": [2, 1, 0], "charge_transition_levels": [{"transition": "(+2/+1)", "above_valence_band_eV": {"HSE06": 0.42, "r2SCAN": -0.09, "r2SCAN_in_the_large_cell": -0.06}, "below_conduction_band_in_HSE06_eV": 2.78}, {"transition": "(+1/0)", "above_valence_band_eV": {"HSE06": 3.13, "r2SCAN": 2.49, "r2SCAN_in_the_large_cell": 2.48}, "below_conduction_band_in_HSE06_eV": 0.07}], "parts_alone": {"C_Ga": {"stable_charges_in_HSE06": [2, 1], "charge_transition_levels": [{"transition": "(+2/+1)", "above_valence_band_eV": {"HSE06": 0.16, "r2SCAN": -0.27, "r2SCAN_in_the_large_cell": -0.27}, "below_conduction_band_in_HSE06_eV": 3.04}]}, "Sc_Ga": {"stable_charges_in_HSE06": [0], "charge_transition_levels": []}}, "states": [{"method": "HSE06", "charge": 3, "stable_for_fermi_levels_eV": null, "net_spin_μB": 0, "structure": "One C lies 0.55 Å from a 4-fold site of Ga, with 3 N at 1.39 to 1.42 Å. One Sc lies on a 4-fold site of Ga, with 4 N at 2.02 to 2.18 Å. Those two atoms are 3.20 Å apart.", "energy_eV": {"HSE06": 5181.671}, "of_which_Kumagai_Oba_correction_eV": 1.101}, {"method": "HSE06", "charge": 2, "stable_for_fermi_levels_eV": [0.0, 0.42], "net_spin_μB": 1, "structure": "One C lies 0.64 Å from a 4-fold site of Ga, with 3 N at 1.38 to 1.41 Å. One Sc lies on a 4-fold site of Ga, with 4 N at 2.03 to 2.24 Å. Those two atoms are 3.28 Å apart. Its largest moments, in μB, are 0.85 on N.", "energy_eV": {"HSE06": 5180.071}, "of_which_Kumagai_Oba_correction_eV": 0.557, "nearest_atoms": ["C 0.00 -1.17 -1.15", "Sc 0.00 1.17 1.15", "N 0.00 -0.85 0.19", "N -1.23 -1.42 -1.79", "N 1.23 -1.42 -1.79", "N -1.66 2.24 0.64", "N 1.65 2.24 0.63", "N 0.00 1.27 3.23", "N 0.00 1.58 -2.00"], "next_state_found": {"method": "HSE06", "higher_by_eV": {"HSE06": 0.31}, "net_spin_μB": 1, "structure": "One C lies 0.57 Å from a 4-fold site of Ga, with 3 N at 1.38 to 1.42 Å. One Sc lies on a 4-fold site of Ga, with 4 N at 2.02 to 2.18 Å. Those two atoms are 3.20 Å apart. Its largest moments, in μB, are 0.83 on N."}}, {"method": "HSE06", "charge": 1, "stable_for_fermi_levels_eV": [0.42, 3.13], "net_spin_μB": 0, "structure": "One C lies 0.62 Å from a 4-fold site of Ga, with 3 N at 1.38 to 1.42 Å. One Sc lies 0.30 Å from a 4-fold site of Ga, with 4 N at 2.03 to 2.23 Å. Those two atoms are 3.19 Å apart.", "energy_eV": {"HSE06": 5180.488}, "of_which_Kumagai_Oba_correction_eV": 0.115, "nearest_atoms": ["C 0.00 -1.17 -1.08", "Sc 0.00 1.17 1.08", "N 0.00 -0.91 0.27", "N -1.23 -1.45 -1.72", "N 1.23 -1.45 -1.72", "N -1.67 2.25 0.70", "N 1.67 2.25 0.69", "N 0.00 1.25 3.23", "N 0.00 1.39 -1.81"], "next_state_found": {"method": "HSE06", "higher_by_eV": {"HSE06": 0.16}, "net_spin_μB": 0, "structure": "One Sc lies on a 4-fold site of Ga, with 4 N at 2.04 to 2.14 Å. One C lies on a 4-fold site of Ga, with 4 N at 1.51 to 1.62 Å. Those two atoms are 3.10 Å apart."}}, {"method": "HSE06", "charge": 0, "stable_for_fermi_levels_eV": [3.13, 3.2], "net_spin_μB": 1, "structure": "One C lies 0.61 Å from a 4-fold site of Ga, with 3 N at 1.44 to 1.47 Å. One Sc lies 0.30 Å from a 4-fold site of Ga, with 4 N at 2.04 to 2.16 Å. Those two atoms are 3.19 Å apart. Its largest moments, in μB, are 0.58 on C.", "energy_eV": {"HSE06": 5183.613}, "of_which_Kumagai_Oba_correction_eV": 0, "nearest_atoms": ["C 0.00 -1.17 -1.09", "Sc 0.00 1.17 1.09", "N 0.00 -0.85 0.32", "N 1.28 -1.50 -1.73", "N -1.28 -1.50 -1.72", "N -1.69 2.25 0.69", "N 1.68 2.25 0.69", "N -0.01 1.24 3.25"], "next_state_found": {"method": "HSE06", "higher_by_eV": {"HSE06": 0.15}, "net_spin_μB": 1, "structure": "One C lies 0.59 Å from a 4-fold site of Ga, with 3 N at 1.43 to 1.47 Å. One Sc lies on a 4-fold site of Ga, with 4 N at 2.04 to 2.15 Å. Those two atoms are 3.17 Å apart. Its largest moments, in μB, are 0.57 on C."}}, {"method": "HSE06", "charge": -1, "stable_for_fermi_levels_eV": null, "net_spin_μB": 0, "structure": "One C lies 0.91 Å from a 4-fold site of Ga, with 3 N at 1.51 to 1.59 Å and 1 Sc at 2.28 Å. One Sc lies on a 4-fold site of Ga, with 4 N at 2.05 to 2.16 Å and 1 C at 2.28 Å. Those two atoms are 2.28 Å apart.", "energy_eV": {"HSE06": 5187.251}, "of_which_Kumagai_Oba_correction_eV": 0.212}], "search": {"charges_tried": [-1, 0, 1, 2, 3], "r2SCAN_relaxations_in_the_small_cell": 273, "r2SCAN_relaxations_in_the_main_cell": 28, "HSE06_relaxations": 12}, "host_crystal": {"lattice": "relaxed in r²SCAN", "primitive_cell_Å": ["3.1830 0.0000 0.0000", "-1.5915 2.7566 0.0000", "0.0000 0.0000 5.1833"], "atoms_Å": ["Ga 0.0000 1.8377 0.0001", "Ga 1.5915 0.9189 2.5917", "N 0.0000 1.8377 1.9530", "N 1.5915 0.9189 4.5447"], "static_permittivity_in_r2SCAN_xx_yy_zz": [9.6, 9.6, 10.6], "supercells": {"small": {"atoms": 72, "nearest_image_Å": 9.9}, "main": {"atoms": 156, "nearest_image_Å": 12.6, "matrix": [[3, -1, 1], [-2, -3, 2], [1, -2, -2]], "k_point": [0.23, 0.27, 0.25]}, "large": {"atoms": 312, "nearest_image_Å": 16.4}}}, "run_times": ["search of many r²SCAN relaxations, four at a time, in the small cell, 8 runs (72 atoms): 738 to 1,591 s each on 16 vCPUs (AMD EPYC).", "r²SCAN relaxation, in the main cell, 33 runs: 49 to 333 s each on 8 vCPUs (AMD EPYC, Intel Xeon).", "HSE06 band edges, in the primitive cell (4 atoms): 11 s on 32 vCPUs (AMD EPYC).", "r²SCAN band edges, in the primitive cell, 2 runs (4 atoms): 6 to 9 s each on 32 vCPUs (AMD EPYC).", "HSE06 relaxation, in the main cell, 13 runs: 6 to 13 s each on one H100.", "r²SCAN relaxation, in the large cell: 58 s on 32 vCPUs (AMD EPYC).", "r²SCAN relaxation, in the large cell, 3 runs: 6 to 9 s each on one H100."]}